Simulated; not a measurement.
{"formula": "Ti3NbRh2", "space_group": "P4/mmm", "property": "relaxed structure and formation energy", "method": {"name": "r²SCAN", "program": "dft", "known_error": "On alloys and other crystals with few anions or none in our tests, it missed measured formation enthalpies by 0.05 eV per atom and volumes by 1.5% on average. Its competing phases and elements may have used any of our builds. Put on one zero, their energies agreed within 0.13 meV per atom in nine of ten, but about one magnetic run in fifty ended in another state."}, "notes": ["A learned potential took the relaxation's first steps, and DFT finished it. No distortion of lower symmetry was looked for, except any that an order of spins or orbitals brings, so the crystal may be unstable against one.", "The hull is built from a list of measured and predicted phases of these elements, in the same method. Most of those were relaxed by a learned potential and then loosely by DFT, which in a few left the potential's cell as it was.", "In our tests the cohesive energies of 22 transition metals missed by 0.4 eV per atom on average, and a compound carries its elements' errors in proportion.", "The states at the Fermi level are averaged over about 0.1 eV.", "A label such as Ti1 counts that element's sites, in the structure's order.", "The formation energy is relative to ω-Ti (lower in r²SCAN than its usual form), bcc Nb and fcc Rh.", "Our list of phases has no other structure of this formula, so none was compared."], "values": {"formation_energy_eV_per_atom": -0.573, "energy_above_hull_meV_per_atom": 41, "cohesive_energy_eV_per_atom": 5.8, "band_gap_eV": 0.0, "states_at_fermi_level_per_eV_per_atom": 0.71, "unenhanced_sommerfeld_coefficient_mJ_per_K2_per_mol_of_atoms": 1.68, "density_g_per_cm3": 7.88, "volume_Å3_per_atom": 15.54, "magnetic_order": "none", "dimensions_of_bonding": 3, "is_polar": false, "nearest_neighbours_Å": {"Ti–Rh": 2.66, "Ti–Nb": 2.78}, "neighbours": {"Ti1": "8 Rh at 2.66 Å and 6 Ti (2 at 3.09 and 4 at 3.13 Å)", "Ti2": "4 Rh at 2.73 Å, 4 Nb at 2.78 Å and 6 Ti (1 at 3.09, 4 at 3.13 and 1 at 3.35 Å)", "Nb": "8 Ti at 2.78 Å, 4 Nb at 3.13 Å and 2 Rh at 3.28 Å", "Rh": "8 Ti (4 at 2.66 and 4 at 2.73 Å), 5 Rh (1 at 2.97 and 4 at 3.13 Å) and 1 Nb at 3.28 Å"}, "lowest_mixture_of_other_formulas": [{"formula": "Ti2Rh", "space_group": "I4/mmm", "share_of_atoms": 0.45, "formation_energy_eV_per_atom": -0.667, "structure_is_from": "the Materials Project"}, {"formula": "Ti6NbRh5", "space_group": "Immm", "share_of_atoms": 0.4, "formation_energy_eV_per_atom": -0.727, "structure_is_from": "Alexandria"}, {"formula": "Nb8Rh", "space_group": "I4/mmm", "share_of_atoms": 0.15, "formation_energy_eV_per_atom": -0.157, "structure_is_from": "OQMD"}], "energy_above_that_mixture_meV_per_atom": 41}, "structure": {"cell": {"a": 3.129, "c": 9.529}, "sites": [["Ti", "1a", 0, 0, 0], ["Ti", "2g", 0, 0, 0.324], ["Nb", "1d", 0.5, 0.5, 0.5], ["Rh", "2h", 0.5, 0.5, 0.1556]], "relaxed_in": "r²SCAN", "before_relaxation": {"source": "a calculated one from the Alexandria database", "space_group": "P4/mmm", "cell": {"a": 3.154, "c": 9.513}, "sites": [["Ti", "1a", 0, 0, 0], ["Ti", "2g", 0, 0, 0.3251], ["Nb", "1d", 0.5, 0.5, 0.5], ["Rh", "2h", 0.5, 0.5, 0.1564]]}}, "notes_on_the_results": {"notes": ["No lower state came from starting with parallel or opposed spins."]}, "run_times": {"relaxation_and_ground_state": ["The learned potential PET-MAD, first guess at the structure, which DFT may not use (6 atoms): 13 s on 4 vCPUs (Intel Xeon).", "r²SCAN single point, 12 runs: from 6 s (6 atoms, 384 k-points, light settings) to 24 s (12 atoms, 196 k-points, spin-polarised, light settings) on 4 vCPUs (AMD EPYC), summing to 2.5 min.", "r²SCAN relaxation (6 atoms, 392 k-points, 5 steps): 13 s on 4 vCPUs (AMD EPYC).", "r²SCAN single point with band energies (6 atoms, 486 k-points, bands at 234 k-points): 17 s on 4 vCPUs (AMD EPYC).", "Together these used 13 vCPU-minutes."]}}